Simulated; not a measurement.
{"formula": "Pb2Cu(AsO4)2", "space_group": "C2/m", "property": "magnetic ground state among collinear orders", "method": {"name": "r²SCAN+U (U = 3 eV on Cu)", "program": "dft", "known_error": "It can choose the wrong order, or give one to a crystal that really has none, and on three antiferromagnets of divalent Cu in our tests, r²SCAN with a U made the strongest coupling 1.3 to 1.9 times the measured one. Its competing phases and elements may have used any of our builds. Put on one zero, their energies agreed within 0.13 meV per atom in nine of ten, but about one magnetic run in fifty ended in another state."}, "notes": ["The moments are spins alone, and a site's is that within a sphere whose radius is about 0.4 of its atom's shortest bond.", "A label such as O3 counts that element's sites, in the structure's order.", "The values with spin–orbit coupling rest on a further run, with no atom moved and the spins started along c. All the others leave it out.", "In our tests on ten oxides and oxychlorides of divalent Cu, the gap in r²SCAN with a U missed measured ones by 0.4 eV on average, and was from 1.0 too narrow to 0.4 too wide.", "Where Cu is beyond divalent, the gap and the moments can be false: r²SCAN with a U gave both to LaCuO₃, whose films are paramagnetic metals (Wang et al., arXiv:2504.07369, 2025)."], "caution": "Some of these results are doubtful; see the notes after them.", "structure": {"cell": {"a": 11.833, "b": 5.283, "c": 6.879, "beta": 106.75}, "sites": [["Pb", "4i", 0.3396, 0, 0.2828], ["Cu", "2a", 0, 0, 0], ["As", "4i", 0.3554, 0, 0.7955], ["O", "4i", 0.2159, 0, 0.6451], ["O", "4i", 0.4497, 0, 0.6527], ["O", "8j", 0.1252, 0.2466, 0.0444]], "relaxed_in": "r²SCAN+U (U = 3 eV on Cu)", "starting_structure": "a calculated one, made by putting other elements into a structure from the Materials Project or the Crystallography Open Database and relaxing it with the learned potential PET-OMat"}, "values": {"magnetic_order": "antiferromagnetic", "kind_of_order_is_decided_in_this_method": true, "net_moment_μB_per_formula_unit": 0.0, "site_moments_μB": {"Cu": [0.7, -0.7], "O3": [0.05, -0.05]}, "with_spin_orbit": {"sizes_of_spin_moments_μB": {"Cu": 0.7}}, "without_it_on_the_same_k_points": {"sizes_of_spin_moments_μB": {"Cu": 0.7}}, "list_of_orders": [{"order": "the ground state's order (spins opposed in all of the Cu–Cu pairs at 5.28 Å, half at 6.48 Å and all at 6.88 Å)", "energy_meV_per_magnetic_atom": -12.3}, {"order": "spins opposed in all of the Cu–Cu pairs at 5.28 Å, half at 6.48 Å and none at 6.88 Å", "energy_meV_per_magnetic_atom": -12.3}, {"order": "spins opposed in none of the Cu–Cu pairs at 5.28 Å, all at 6.48 Å and none at 6.88 Å", "energy_meV_per_magnetic_atom": -0.5}, {"order": "spins opposed in none of the Cu–Cu pairs at 5.28 Å, all at 6.48 Å and all at 6.88 Å", "energy_meV_per_magnetic_atom": -0.4}, {"order": "parallel spins", "energy_meV_per_magnetic_atom": 0}]}, "ground_state": {"method": "r²SCAN+U", "program": "dft", "energy_above_hull_meV_per_atom": 17}, "notes_on_the_results": {"notes": ["By their coarse meshes of k-points, the list's energies can be several meV off.", "Spins are opposed in all of the Cu–Cu pairs at 5.28 Å and in half at 6.48 Å. The spins form alternating (1 1 −1) layers, 4.1 Å apart.", "This is the lowest state found from seven collinear starts. The list's distances and energies, per Cu, are from rougher runs with fewer k-points, on the structure relaxed from parallel spins. With the two compared states relaxed and with the full k-points, this state lies 12.4 meV per Cu below parallel spins. The list leaves out further states, from −0.1 up.", "The electrons with a U may settle in several states, and this is the lowest that a search found in this cell."]}}